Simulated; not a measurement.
{"formula": "LiLaSnTe3", "space_group": "P2_1/m", "property": "Mössbauer parameters", "of": {"nucleus": "119Sn"}, "method": {"name": "r²SCAN+rVV10", "program": "dft", "known_error": "In our tests its isomer shifts missed 27 measured ones by 0.12 mm/s on average, and its splittings were typically a quarter off, and too large for tin(II)."}, "notes": ["The parameters are for atoms at rest. Velocities are for the γ ray of 23.87 keV. The splitting has the sign of eQVzz, for the excited level's tabulated quadrupole moment Q of −132 mb (Stone, IAEA, INDC(NDS)-0833, 2021).", "The isomer shift is against CaSnO₃ or SnO₂, from the density at the nucleus by a straight line that is fitted to the measured shifts of 27 sites. How well it ranks similar crystals hasn't been tested.", "Spin–orbit coupling is left out, which can move the gradients at and beside Sn and Te. In our tests it moved some heavy elements' by next to nothing, and Bi's in Bi₂Se₃ by over half.", "The remaining notes are on the crystal's structure and ground state.", "Without spin–orbit coupling, a narrow gap in r²SCAN+rVV10 of a compound of Sb, Te, Hg or Tl can be too wide as well as too narrow."], "values": {"sites": {"Sn": {"isomer_shift_mm_per_s": 3.7, "quadrupole_splitting_mm_per_s": 0.46, "Vzz_1e21_V_per_m2": -5.41, "asymmetry": 0.46, "Vzz_axis": "towards a neighbouring Te"}}}, "structure": {"cell": {"a": 9.211, "b": 4.363, "c": 9.727, "beta": 103.46}, "sites": [["Li", "2e", 0.0915, 0.25, 0.0915], ["La", "2e", 0.1809, 0.25, 0.733], ["Sn", "2e", 0.6649, 0.25, 0.6541], ["Te", "2e", 0.0939, 0.25, 0.3779], ["Te", "2e", 0.5783, 0.25, 0.3323], ["Te", "2e", 0.7804, 0.25, 0.0085]], "relaxed_in": "r²SCAN+rVV10", "starting_structure": "a calculated one from the Alexandria database"}, "ground_state": {"method": "r²SCAN+rVV10", "program": "dft", "energy_above_hull_meV_per_atom": 64, "magnetic_order": "none"}, "notes_on_the_results": {"notes": ["By Löwdin's projections, Sn's valence shell holds 1.90 s and 1.88 p electrons, of which the p orbital along the axis of Vzz holds 0.67 electrons, and the two across it 0.61 each on average. These counts move charge from anions to cations, so they compare only between sites with like neighbours, and to about 0.03 electron. In our tests an imbalance of under 0.2 electron followed the gradient poorly. In a few test crystals an s electron was worth about +3.6 mm/s of shift, and a p electron −0.4."]}, "run_times": {"this_property": ["r²SCAN+rVV10 single point with electric field gradients (12 atoms, 100 k-points): 9 s on 16 vCPUs (AMD EPYC).", "r²SCAN+rVV10 single point (12 atoms, 100 k-points): 28 s on 16 vCPUs (Intel Xeon).", "Together these used 9.9 vCPU-minutes."]}}